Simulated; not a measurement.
{"formula": "MnTi2Te4", "space_group": "C2/m", "property": "relaxed structure and formation energy", "method": {"name": "r²SCAN", "program": "dft", "known_error": "On magnetic metals in our tests, it missed measured formation enthalpies by 0.08 eV per atom and volumes by 2% on average. Its competing phases and elements may have used any of our builds. Put on one zero, their energies agreed within 0.13 meV per atom in nine of ten, but about one magnetic run in fifty ended in another state."}, "notes": ["A learned potential took the relaxation's first steps, and DFT finished it. No distortion of lower symmetry was looked for, except any that an order of spins or orbitals brings, so the crystal may be unstable against one.", "The values with spin–orbit coupling rest on a further run, with no atom moved and the spins started along c. All the others leave it out.", "The hull is built from a list of measured and predicted phases of these elements, in the same method. Most of those were relaxed by a learned potential and then loosely by DFT, which in a few left the potential's cell as it was.", "In our tests the cohesive energies of 22 transition metals missed by 0.4 eV per atom on average, and a compound carries its elements' errors in proportion.", "The states at the Fermi level are averaged over about 0.1 eV.", "A label such as Te1 counts that element's sites, in the structure's order.", "Our list of phases has no other structure of this formula, so none was compared.", "r²SCAN can give a metal moments that are too large, or that the real one lacks, and can choose the wrong order."], "caution": "Some of these results are doubtful; see the notes after them.", "structure": {"cell": {"a": 14.772, "b": 3.931, "c": 6.934, "beta": 117.54}, "sites": [["Mn", "2a", 0, 0, 0], ["Ti", "4i", 0.2508, 0, 0.2928], ["Te", "4i", 0.1139, 0, 0.4569], ["Te", "4i", 0.3627, 0, 0.0291]], "relaxed_in": "r²SCAN", "before_relaxation": {"source": "a calculated one from the Alexandria database", "space_group": "C2/m", "cell": {"a": 14.513, "b": 3.888, "c": 6.928, "beta": 118.12}, "sites": [["Mn", "2a", 0, 0, 0], ["Ti", "4i", 0.2487, 0, 0.289], ["Te", "4i", 0.1109, 0, 0.4537], ["Te", "4i", 0.3662, 0, 0.0368]]}}, "values": {"formation_energy_eV_per_atom": -0.786, "energy_above_hull_meV_per_atom": 0, "cohesive_energy_eV_per_atom": 3.88, "band_gap_eV": 0.0, "states_at_fermi_level_per_eV_per_atom": 0.24, "unenhanced_sommerfeld_coefficient_mJ_per_K2_per_mol_of_atoms": 0.56, "density_g_per_cm3": 6.15, "volume_Å3_per_atom": 25.5, "magnetic_order": "ferrimagnetic", "kind_of_order_is_decided_in_this_method": false, "net_moment_μB_per_formula_unit": 2.94, "formation_energy_with_spin_orbit_eV_per_atom": -0.779, "band_gap_with_spin_orbit_eV": 0.0, "states_at_fermi_level_with_spin_orbit_per_eV_per_atom": 0.21, "dimensions_of_bonding": 3, "is_polar": false, "nearest_neighbours_Å": {"Ti–Te": 2.74, "Mn–Te": 2.82}, "neighbours": {"Mn": "6 Te (2 at 2.82 and 4 at 2.90 Å) [MnTe₆ octahedron, angles 85 to 95°]", "Ti": "6 Te at 2.74 to 2.98 Å, 1 Mn at 3.30 Å and 2 Ti at 3.49 Å [TiTe₆ octahedron, angles 79 to 101°]", "Te1": "3 Ti (1 at 2.74 and 2 at 2.77 Å) and 1 Mn at 2.82 Å", "Te2": "3 Ti (2 at 2.86 and 1 at 2.98 Å) and 2 Mn at 2.90 Å"}, "shortest_distances_of_other_pairs_Å": {"Mn–Mn": 3.93}, "lowest_mixture_of_other_formulas": [{"formula": "Ti5Te8", "space_group": "C2/m", "share_of_atoms": 0.464, "formation_energy_eV_per_atom": -0.856, "structure_is_from": "the Materials Project"}, {"formula": "MnTe", "space_group": "P4/nmm", "share_of_atoms": 0.286, "formation_energy_eV_per_atom": -0.607, "structure_is_from": "our own calculations"}, {"formula": "Ti3Te4", "space_group": "C2/m", "share_of_atoms": 0.25, "formation_energy_eV_per_atom": -0.864, "structure_is_from": "the Materials Project"}], "energy_above_that_mixture_meV_per_atom": 0}, "notes_on_the_results": {"notes": ["Through its 6 Te, Mn shares faces with 2 Ti, edges with 2 Mn, and corners with 12 Ti. Through its 6 Te, Ti shares a face with 1 Mn, edges with 6 Ti, and corners with 6 Mn.", "The formation energy is relative to antiferromagnetic δ-Mn (lower in r²SCAN than its usual form), ω-Ti (lower in r²SCAN than its usual form) and trigonal Te.", "The MnTe in the mixture lies 49 meV per atom below its usual form, which is in space group P6_3/mmc (COD 1537607).", "The relaxed crystal is itself among the listed phases, one built by analogy with a form of Ti₂VTe₄.", "The magnetic order is undecided, since the lowest states are too close to rank with confidence.", "It has no gap, as the valence and conduction bands overlap, by at least 0.28 eV.", "With spin–orbit coupling it has no gap, as the valence and conduction bands, of both spins together, overlap by at least 0.21 eV. Without it there is none, as they overlap by at least 0.28 eV. The two overlaps come from different k-points, so a change in them needn't all be the coupling's."]}, "run_times": {"relaxation_and_ground_state": ["The learned potential PET-OMat, first guess at the structure, which DFT may not use (7 atoms): 11 s on 4 vCPUs (AMD EPYC).", "r²SCAN single point (7 atoms, 60 k-points, spin-polarised): 12 s on 4 vCPUs (AMD EPYC).", "r²SCAN single point, 19 runs (spin-polarised): from 9 s (7 atoms, 240 k-points, light settings) to 37 s (28 atoms, 90 k-points, light settings) on 16 vCPUs (AMD EPYC), summing to 5.5 min.", "r²SCAN relaxation, 3 runs (spin-polarised): from 17 s (7 atoms, 240 k-points, 5 steps) to 29 s (14 atoms, 135 k-points, 6 steps) on 16 vCPUs (AMD EPYC), summing to 74 s.", "r²SCAN single point with band energies, 3 runs (7 atoms, 640 k-points, spin-polarised): from 21 s (bands at 26 k-points) to 39 s (bands at 42 k-points) on 16 vCPUs, summing to 92 s.", "r²SCAN single point with density of states (7 atoms, 135 k-points, 1,080-point k-mesh for the density of states, spin-polarised): 13 s on 16 vCPUs (AMD EPYC).", "r²SCAN+SOC single point with density of states (7 atoms, 135 k-points, 1,080-point k-mesh for the density of states): 53 s on 16 vCPUs (AMD EPYC).", "r²SCAN+SOC single point with band energies (7 atoms, 135 k-points, bands at 18 k-points): 26 s on 16 vCPUs (AMD EPYC).", "Together these used 2.6 vCPU-hours."]}}